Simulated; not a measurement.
{"formula": "MgGe2Te3", "space_group": "Immm", "property": "phonon spectrum", "method": {"name": "harmonic phonons by finite displacements in r²SCAN+rVV10", "program": "Our DFT code for the forces and phonopy 4.13 for the dynamical matrices, with our own scripts for the force constants, their interpolation and the sums", "known_error": "In our tests of r²SCAN, 11 of 136 crystals with a measured structure had an imaginary mode, and in 7 crystals whose lowest mode was at 20i to 73i cm⁻¹, VASP's lay within 9 cm⁻¹ of it. Those tests had phonopy's usual interpolation, and not this one, which hasn't been tested against measurement. It's least sure for the softest sound waves, which it can make too stiff or too soft, above all in layers, chains or molecules."}, "notes": ["The force constants are from frozen waves at 5 distinct wavevectors, on a superlattice that is at least 8 Å across.", "The LO–TO splitting is from Born charges and ε∞ found by perturbation theory in our DFT code with r²SCAN.", "The optical frequencies at Γ are without the shift of the longitudinal modes.", "The zone's boundary is listed only where a wave doubles the cell.", "A negative frequency is an imaginary one.", "Wavevectors q are in the reciprocal axes of the conventional cell.", "The values leave out spin–orbit coupling."], "caution": "Some of these results are doubtful; see the notes after them.", "structure": {"cell": {"a": 4.228, "b": 5.926, "c": 12.592}, "sites": [["Mg", "2a", 0, 0, 0], ["Ge", "4i", 0, 0, 0.3343], ["Te", "2d", 0.5, 0, 0.5], ["Te", "4j", 0.5, 0, 0.1662]], "relaxed_in": "r²SCAN+rVV10", "starting_structure": "a calculated one from the Alexandria database"}, "values": {"has_imaginary_modes": true, "most_imaginary_frequency_cm-1": -82, "most_imaginary_at": "Γ", "highest_frequency_cm-1": 214, "optical_frequencies_at_gamma_cm-1": [-82, -59, 44, 50, 74, 75, 81, 93, 96, 106, 106, 134, 168, 177, 192], "highest_longitudinal_frequency_at_gamma_cm-1": 214, "frequencies_at_zone_boundary_cm-1": {"q = (0, 0, 1)": [-74, -12, 23, 45, 49, 52, 65, 66, 81, 86, 88, 89, 100, 107, 157, 171, 177, 209], "q = (1/2, 0, 1/2)": [-35, -11, 32, 57, 62, 62, 64, 71, 74, 90, 91, 100, 105, 110, 133, 172, 176, 197], "q = (0, 1/2, 1/2)": [11, 55, 56, 66, 68, 71, 96, 100, 106, 110, 112, 120, 121, 132, 149, 172, 211, 211], "q = (1/2, 1/2, 0)": [59, 61, 74, 78, 79, 82, 99, 101, 102, 112, 112, 113, 120, 133, 134, 174, 198, 212]}, "dispersion_cm-1": {"(ζ, 0, 0)": {"ζ = 0": [-82, 0, 0, 0, 44, 50, 74, 75, 81, 93, 94, 106, 106, 130, 134, 177, 192, 193], "ζ = 1/4*": [-62, 39, 41, 54, 71, 73, 78, 79, 83, 86, 90, 95, 97, 102, 134, 177, 177, 199], "ζ = 1/2*": [-32, -17, 48, 61, 62, 65, 65, 76, 78, 82, 90, 94, 104, 111, 130, 171, 176, 198], "ζ = 3/4*": [-58, 33, 53, 57, 62, 69, 78, 79, 81, 89, 94, 96, 100, 120, 129, 177, 179, 181], "ζ = 1": [-74, -12, 23, 45, 49, 52, 65, 66, 81, 86, 88, 89, 100, 107, 157, 171, 177, 209]}, "(0, ζ, 0)": {"ζ = 0": [-59, 0, 0, 0, 44, 50, 74, 75, 81, 93, 96, 106, 106, 126, 134, 168, 186, 192], "ζ = 1/4*": [-36, 26, 31, 63, 75, 85, 87, 87, 88, 98, 98, 101, 112, 125, 150, 170, 197, 200], "ζ = 1/2*": [33, 45, 53, 73, 77, 89, 95, 100, 102, 107, 108, 114, 119, 128, 151, 173, 211, 211], "ζ = 3/4*": [26, 52, 57, 64, 70, 70, 75, 84, 88, 95, 97, 100, 103, 115, 141, 172, 200, 210], "ζ = 1": [-74, -12, 23, 45, 49, 52, 65, 66, 81, 86, 88, 89, 100, 107, 157, 171, 177, 209]}, "(0, 0, ζ)": {"ζ = 0": [-82, -59, 0, 0, 0, 44, 74, 75, 81, 93, 96, 106, 106, 134, 149, 168, 177, 214], "ζ = 1/4*": [-81, -49, 13, 20, 25, 42, 71, 74, 77, 88, 92, 104, 114, 129, 151, 167, 177, 213], "ζ = 1/2*": [-79, -25, 25, 37, 42, 50, 65, 65, 75, 79, 83, 107, 109, 123, 154, 167, 177, 211], "ζ = 3/4*": [-75, -8, 28, 38, 58, 59, 59, 66, 73, 81, 83, 94, 106, 115, 156, 169, 177, 210], "ζ = 1": [-74, -12, 23, 45, 49, 52, 65, 66, 81, 86, 88, 89, 100, 107, 157, 171, 177, 209]}}, "density_of_states": {"bin_width_cm-1": 20, "percent_of_modes": [1, 2, 8, 22, 23, 17, 8, 1, 6, 7, 4], "percent_imaginary": 2.2}, "mean_frequency_cm-1": null, "zero_point_energy_meV_per_atom": null, "vibrational_entropy_J_per_K_mol_atoms": null, "isochoric_heat_capacity_J_per_K_mol_atoms": null}, "ground_state": {"method": "r²SCAN+rVV10", "program": "our DFT code", "energy_above_hull_meV_per_atom": 61, "magnetic_order": "none"}, "notes_on_the_results": {"notes": ["For the interpolation, each force constant, apart from the dipoles' part, which is summed by Ewald's method, is shared among its pair's periodic images, with weights that fall as the seventh power of their distance, and the shares are then adjusted to meet Born and Huang's conditions of rotational invariance and zero stress. That leaves the modes at the superlattice's own wavevectors as they were calculated.", "There are imaginary modes at 3 of the 5 wavevectors that were calculated. The lowest calculated mode is 82i cm⁻¹ at Γ. It has 65% of its kinetic energy on Ge and 35% on Te, and moves the atoms mostly along b. Ge moves furthest. So the crystal would distort at 0 K, unless zero-point motion prevents it. Heat can make such a structure stable, which harmonic phonons can't show.", "The sums over the modes don't count as values, since they need every mode to be real. With every imaginary mode, which is 2.2% of all, taken as a real one of the same size, the sums over the zone give a mean frequency of 103 cm⁻¹, a zero-point energy of 19.2 meV per atom, and at 298 K an entropy of 45.2 and a heat capacity of 24.3 J/(K·mol of atoms). The lowest gap in the spectrum runs from 157 to 167 cm⁻¹.", "The dispersion's lines are in the reciprocal axes of the conventional cell, and run from Γ up to the wave that doubles the primitive cell. A point with * is interpolated, which is least sure for the lowest branches, and can make a real mode imaginary, or an imaginary one real. At ζ = 0 the longitudinal modes have their shift for that direction. On a superlattice under 10 Å across, a low mode with * can be off by half or more, as one was in our test of HfVGe.", "The remaining notes are on the crystal's structure and ground state.", "In r²SCAN+rVV10, a gap as narrow as this crystal's is often half the real one, or less."]}, "run_times": {"this_property": ["Our DFT code, r²SCAN+rVV10 single point (6 atoms, 384 k-points): 41 s on 4 vCPUs (Intel Xeon).", "Our DFT code, r²SCAN+rVV10 single point, 31 runs: from 8 s (6 atoms, 384 k-points) to 43 s (12 atoms, 192 k-points) on 16 vCPUs, summing to 13 min.", "Our DFT code, r²SCAN DFPT permittivity and Born charges with their ground state (6 atoms, 243 k-points, 1,125-point k-mesh for the density and further k-points of its own for the field's response): 6.1 min on 16 vCPUs (Intel Xeon).", "phonopy, phonon spectrum and thermal properties from given force constants (6 atoms): 2 s on 4 vCPUs (AMD EPYC).", "phonopy, phonon spectrum and thermal properties from given force constants (6 atoms): 13 s on 1 vCPU (Intel Xeon).", "phonopy, phonon density of states from given force constants (6 atoms): 5 s on 1 vCPU (Intel Xeon).", "phonopy, phonon dispersion from given force constants (6 atoms): 1 s on 1 vCPU (Intel Xeon).", "Together these used 5.2 vCPU-hours."]}}